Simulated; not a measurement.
{"formula": "CsIrS2", "space_group": "R-3m", "property": "refractive index and optical absorption", "method": {"name": "r²SCAN by independent particles, moved to HSE06's gap, without excitons, local fields, phonons or spin–orbit coupling", "program": "dft", "known_error": "In our tests on 54 crystals with direct gaps over 1.2 eV, it missed the refractive index measured below the gap by 3% on average, while Abbe numbers were about a quarter too high, and absorption near the edge was often only half the measured."}, "notes": ["If p, d or f levels of Ir form a band edge, spin–orbit coupling mixes them, which can brighten a weak or forbidden transition, though not one that parity forbids.", "The onsets share the error of HSE06's gap. In our tests on nine compounds of Pd, Pt or Ir without moments, none an oxide, fluoride or chloride, HSE06 missed the measured gap by 0.3 eV on average, either way.", "Coordinates of k are in the reciprocal axes of the conventional cell.", "The remaining notes are on the crystal's structure and ground state.", "The gap in r²SCAN is typically 20 to 30% too narrow, by our tests."], "values": {"refractive_index_at_long_wavelengths": 2.77, "electronic_permittivity": 7.68, "refractive_index_at_589_nm": 3.05, "refractive_index_at_589_nm_by_polarisation": {"across c": 3.26, "along c": 2.59}, "birefringence_at_long_wavelengths": 0.485, "birefringence_at_589_nm": 0.669, "abbe_number": null, "onset_of_direct_absorption_at_1_per_μm_eV": 2.5, "onset_above_band_gap_eV": 0.25, "onset_of_direct_absorption_at_10_per_μm_eV": 2.91, "direct_absorption_at_589_nm_per_μm": 0, "efficiency_of_an_ideal_solar_cell_0.5_μm_thick_by_direct_absorption_percent": 10.9}, "structure": {"cell": {"a": 3.762, "c": 21.933}, "sites": [["Cs", "3a", 0, 0, 0], ["Ir", "3b", 0, 0, 0.5], ["S", "6c", 0, 0, 0.2161]], "relaxed_in": "r²SCAN", "starting_structure": "a calculated one from the Alexandria database"}, "ground_state": {"method": "r²SCAN", "program": "dft", "energy_above_hull_meV_per_atom": 18, "magnetic_order": "none"}, "notes_on_the_results": {"notes": ["Every transition is moved up by 0.79 eV, which makes the least direct gap 2.47 eV, as in HSE06. The band gap in HSE06 is 2.25 eV, and without phonons nothing is absorbed between the two.", "The transition across r²SCAN's least direct gap, at a point near k = (0.22, 0, 0.78), is weak: its Kane energy 2|p|²/m is 0.27 eV, as a mean over polarisations (0.23 across c and 0.37 along c). The first transition at that point whose mean Kane energy is 1 eV or more lies 0.66 eV higher.", "The polarisations' onsets lie close together: their spread, from where one reaches 1 per μm to where all do, is 0.02 eV.", "Up to 9 eV, the mean ε₂, smoothed by 0.1 eV, has peaks of 9.5 at 3.7 eV, 9.5 at 4.5 eV, 9.8 at 6.8 eV and 8.5 at 8.1 eV.", "The mean index rises by 0.3840 from 656 to 486 nm, for an Abbe number of 5.4, which doesn't count, since the crystal absorbs at or near those wavelengths.", "Sunlight (AM1.5G) offers 9.7 mA/cm² above the band gap of 2.25 eV, of which a film 500 nm thick on a mirror, with no reflection at its front, absorbs 6.1 by direct transitions. With only the radiative loss of a perfect absorber with that gap, a film's efficiency would be 10.9%."]}, "run_times": {"this_property": ["HSE06 single point with band energies (4 atoms, 196 k-points, bands at 6 k-points): 20 s on 16 vCPUs (Intel Xeon).", "r²SCAN single point with independent-particle optics (4 atoms, 242 k-points, 121-point k-mesh for the optics, 42 bands, k·p interpolation between the k-points): 20 s on 4 vCPUs (Intel Xeon).", "r²SCAN single point with independent-particle optics (4 atoms, 242 k-points, 1 k-point for the optics, 13 empty bands): 8 s on 4 vCPUs (Intel Xeon).", "Together these used 7.2 vCPU-minutes."]}}